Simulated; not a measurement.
{"formula": "Li4OsH6", "space_group": "R-3c", "property": "dielectric response", "method": {"name": "r²SCAN perturbation theory, at 0 K", "program": "dft", "known_error": "In our tests against measurements, in r²SCAN, electronic permittivities under 5, in transition metals' compounds, were typically 10% off (4 crystals), and static ones under 20 were 4% off (85, mostly measured at room temperature)."}, "notes": ["The indices and the reflectance, at normal incidence, hold well below the gap and above the vibrations, and the polarisability is by Clausius and Mossotti's relation. A single permittivity is a mean over directions, and the single index and the reflectance follow from the mean electronic permittivity. The principal indices are listed lowest first, and the birefringence is their spread.", "Tensors have x along a and y in the plane of a and b, and a Born tensor is that of the atom at its site's listed position, with a row for each direction of the field. An element's sites are numbered in the structure's order.", "The listed frequencies are harmonic, at Γ and transverse, with each degenerate set given once. Stability away from Γ wasn't calculated.", "The values leave out spin–orbit coupling.", "The remaining notes are on the crystal's structure and ground state.", "The gap in r²SCAN is typically 20 to 30% too narrow, by our tests.", "With spin–orbit coupling a gap in r²SCAN is usually too narrow, so it needn't be nearer the real one than the gap without."], "structure": {"cell": {"a": 8.201, "c": 10.082}, "sites": [["Li", "6a", 0, 0, 0.25], ["Li", "18e", 0.4022, 0, 0.25], ["Os", "6b", 0, 0, 0], ["H", "36f", 0.0461, 0.1892, 0.4015]], "relaxed_in": "r²SCAN", "starting_structure": "a calculated one from the Materials Project"}, "values": {"static_permittivity": 11.2, "electronic_permittivity": 3.93, "ionic_permittivity": 7.29, "refractive_index": 1.98, "principal_refractive_indices": [1.975, 1.975, 1.997], "birefringence": 0.022, "reflectance_below_the_gap": 0.108, "electronic_polarisability_Å3_per_formula_unit": 11.5, "static_permittivity_tensor": [[11.8, 0, 0], [0, 11.8, 0], [0, 0, 10.1]], "electronic_permittivity_tensor": [[3.9, 0, 0], [0, 3.9, 0], [0, 0, 3.99]], "born_charges_e": [{"site": "Li1", "mean": 0.91, "tensor": [[0.69, 0, 0], [0, 0.69, 0], [0, 0, 1.35]]}, {"site": "Li2", "mean": 1.06, "tensor": [[1.01, 0, 0], [0, 1.25, 0.21], [0, 0.18, 0.92]]}, {"site": "Os", "mean": -2.2, "tensor": [[-2.26, -0.17, 0], [0.17, -2.26, 0], [0, 0, -2.09]]}, {"site": "H", "mean": -0.32, "tensor": [[0.02, 0.27, -0.2], [0.22, -0.63, 0.51], [-0.16, 0.56, -0.34]]}], "infrared_active_frequencies_cm-1": [123, 167, 203, 206, 317, 404, 438, 533, 739, 766, 776, 817, 822, 832, 1589, 1590, 1639], "permittivity_that_each_adds": [0.06, 2.16, 1.66, 2.21, 0.0, 0.04, 0.49, 0.17, 0.0, 0.0, 0.01, 0.01, 0.0, 0.0, 0.17, 0.19, 0.12], "other_optical_frequencies_cm-1": [130, 133, 140, 216, 222, 281, 400, 408, 408, 448, 452, 471, 480, 549, 752, 772, 786, 795, 800, 841, 1637, 1933, 1945, 1949, 1958], "highest_polar_longitudinal_frequency_cm-1": 1710}, "ground_state": {"method": "r²SCAN", "program": "dft", "energy_above_hull_meV_per_atom": 0, "magnetic_order": "none"}, "notes_on_the_results": {"notes": ["Of the 7.29 that the ions add to the mean permittivity, 2.21 comes from the vibration at 206 cm⁻¹ (kinetic energy 92% Li), 2.16 from that at 167 cm⁻¹ (88% Li and 12% Os) and 1.66 from that at 203 cm⁻¹ (90% Li). The polar vibrations' mean frequency, weighted by what each adds and taken over inverse squares, is 204 cm⁻¹.", "The lowest optical vibration's kinetic energy is 88% Os and 10% Li, and the highest one's 100% H.", "The structure's symmetry forbids piezoelectricity."]}, "run_times": {"this_property": ["r²SCAN DFPT Γ-point phonons, permittivity and Born charges with their ground state (22 atoms, 54 k-points, further k-points of its own for the field's response): 20 s on 16 vCPUs (AMD EPYC)."]}}